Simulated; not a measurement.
{"formula": "AgAuF6", "space_group": "P312", "property": "infrared spectrum", "method": {"name": "r²SCAN, from the harmonic vibrations at Γ and the Born charges", "program": "dft", "known_error": "In our tests of r²SCAN on 200 measured infrared and Raman lines of 41 crystals, half of the frequencies were within 1.6% and nine in ten within 7%, soft ones worst, but no intensity was compared with a measurement."}, "notes": ["By symmetry, the optical modes are 3A1, seen in Raman spectra alone; 4A2, seen in infrared spectra alone; and 7E, seen in both Raman and infrared spectra.", "Only a few kinds of bond are examined in naming a mode's motion, so it may also stretch others.", "The lines are at their harmonic, transverse frequencies. Stability away from Γ wasn't calculated. Intensities are areas, averaged over directions and for a mole of the formula as it's written. A relative one has the largest as 100, and is null where symmetry forbids the line. Brackets give the direction of the field that is absorbed. Only the main shares of the kinetic energy are given.", "The values leave out spin–orbit coupling.", "The remaining notes are on the crystal's structure and ground state.", "r²SCAN puts Cu's and Ag's filled d levels too high, so such a compound's gap is typically 1 to 2 eV too narrow, and can close."], "structure": {"cell": {"a": 5.133, "c": 5.146}, "sites": [["Ag", "1a", 0, 0, 0], ["Au", "1d", "1/3", "2/3", 0.5], ["F", "6l", 0.0303, 0.3598, 0.2741]], "relaxed_in": "r²SCAN", "starting_structure": "a calculated one from the Alexandria database"}, "values": {"infrared_active_lines": 11, "strongest_line_cm-1": 559, "its_intensity_km_per_mol": 538, "total_intensity_km_per_mol": 1242, "highest_polar_longitudinal_frequency_cm-1": 595, "lines": [{"frequency_cm-1": 72, "symmetry": "A2 (∥ c)", "relative_intensity": 15, "raman_active": false, "kinetic_energy": "F 67%, Ag 27%", "motion": "turns AuF₆ groups"}, {"frequency_cm-1": 74, "symmetry": "E (⊥ c)", "relative_intensity": 6, "raman_active": true, "kinetic_energy": "F 79%, Ag 17%", "motion": "turns AuF₆ groups"}, {"frequency_cm-1": 145, "symmetry": "E (⊥ c)", "relative_intensity": 2, "raman_active": true, "kinetic_energy": "Ag 52%, F 34%"}, {"frequency_cm-1": 195, "symmetry": "E (⊥ c)", "relative_intensity": 1, "raman_active": true, "kinetic_energy": "F 99%", "motion": "bends AuF₆ groups"}, {"frequency_cm-1": 209, "symmetry": "A2 (∥ c)", "relative_intensity": 3, "raman_active": false, "kinetic_energy": "F 46%, Ag 46%", "motion": "stretches Ag–F"}, {"frequency_cm-1": 211, "symmetry": "A1", "relative_intensity": null, "raman_active": true, "kinetic_energy": "F 100%", "motion": "bends AuF₆ groups"}, {"frequency_cm-1": 225, "symmetry": "E (⊥ c)", "relative_intensity": 12, "raman_active": true, "kinetic_energy": "F 88%", "motion": "bends AuF₆ groups"}, {"frequency_cm-1": 238, "symmetry": "A1", "relative_intensity": null, "raman_active": true, "kinetic_energy": "F 100%", "motion": "bends AuF₆ groups"}, {"frequency_cm-1": 245, "symmetry": "A2 (∥ c)", "relative_intensity": 0, "raman_active": false, "kinetic_energy": "F 77%, Au 23%", "motion": "bends AuF₆ groups"}, {"frequency_cm-1": 247, "symmetry": "E (⊥ c)", "relative_intensity": 2, "raman_active": true, "kinetic_energy": "F 89%", "motion": "bends AuF₆ groups"}, {"frequency_cm-1": 461, "symmetry": "E (⊥ c)", "relative_intensity": 25, "raman_active": true, "kinetic_energy": "F 99%", "motion": "stretches Au–F antisymmetrically"}, {"frequency_cm-1": 470, "symmetry": "A1", "relative_intensity": null, "raman_active": true, "kinetic_energy": "F 100%", "motion": "stretches Au–F symmetrically"}, {"frequency_cm-1": 559, "symmetry": "E (⊥ c)", "relative_intensity": 100, "raman_active": true, "kinetic_energy": "F 84%, Au 16%", "motion": "stretches Au–F antisymmetrically"}, {"frequency_cm-1": 585, "symmetry": "A2 (∥ c)", "relative_intensity": 64, "raman_active": false, "kinetic_energy": "F 83%, Au 17%", "motion": "stretches Au–F antisymmetrically"}]}, "ground_state": {"method": "r²SCAN", "program": "dft", "energy_above_hull_meV_per_atom": 0, "magnetic_order": "none"}, "notes_on_the_results": {"notes": ["The Born charges, as means over directions and each element's atoms, are 0.75 for Ag, 2.87 for Au and −0.60 for F. A line's dipole needn't follow from the mean Born charges, since their principal values run from −1.82 to 0.29 for F."]}, "run_times": {"this_property": ["r²SCAN DFPT Γ-point phonons, permittivity and Born charges with their ground state (8 atoms, 6×6×6 k-mesh, further k-points of its own for the field's response): 27 s on 16 vCPUs (AMD EPYC)."]}}